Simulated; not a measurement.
{"title": "The residual resistivity of IrSi (MnP type) with vacancies on sites of Si, 3.0 for each 100 of all its sites, which is 6% of its Si sites", "composition, at.%": {"Si": 48.5, "Ir": 51.5}, "the perfect crystal": "IrSi (MnP type), Pnma (62)", "series": ["The residual resistivity of IrSi (MnP type) with vacancies on sites of Si", "The residual resistivity of IrSi (MnP type) with defects, about 3 for each 100 of all the crystal's sites", "The residual resistivity of silicides with vacancies on sites of Si, about 3 for each 100 of all the crystal's sites"], "method": "The Kubo–Greenwood formula, summed by our own script on the levels and velocities of plane-wave PAW DFT in VASP 6.6.1, in r²SCAN, PBEsol and LDA, all on structures that PBEsol relaxed at 400 eV on 2×2×2 k-points. Each method has one self-consistent run on each cell, on 8 other inequivalent k-points, at 400 eV, with a Gaussian smearing of 0.1 eV and the PBE PAW datasets Si and Ir. The runs have no spin, and no moments were tried. A periodic cell conducts perfectly by itself, so each one's conductivity, as a mean over directions, was summed with an added scattering rate η of 0.1 to 0.5 eV (a Lorentzian's half width), and fitted to 1/(ρ + aη) + cη. The result is the cells' mean ρ, and the extrapolation is our own. The atoms are at rest, so it leaves out phonons, as well as grain boundaries, surfaces, spin–orbit coupling and localisation beyond the cell.", "structures found by": "Three supercells of different shapes each had 100 Si and 100 Ir sites. In each, 6 random Si atoms were taken out. Each cell was shaken and relaxed on the learned potential PET-MAD, and PBEsol then relaxed its atoms and its cell. The disorder is frozen in, and wasn't annealed. We didn't calculate whether the crystal would hold so much, or would hold it in this form, so a real film may instead have other defects, clusters or a second phase.", "our tests": "We compared about 680 of our results with about 3 defects for each 100 sites, in PBEsol, with the dilute limit by another method and program, which they needn't match exactly. In hosts with ample carriers, about 530 defects with no spin gave a median of 0.99 times that limit, with four fifths between 0.78 and 1.22 times, and all between 0.3 and 2.5. Another 70 weak scatterers, whose limit is under 5 µΩ·cm, gave 0.8 to 2.3 times, and 34 that were run with spin 0.2 to 1.9. In semimetals and other hosts with few carriers, 46 gave 0.1 to 3.3 times. That leaves out the cases that we call unresolved and ten whose guests lay in another place, and no larger amount was compared. The functionals share these errors, so their spread is no bound on them.", "lab check": "This method narrowly passed its lab check on crystals. r²SCAN (or PBEsol, for three with moments) was off by a factor of 1.32 on average, where our limit for passing is 1.35, against the measured residual resistivities of 21 crystals with 2 to 26% of vacancies or solutes. It gave 0.6 to 1.3 times the measured value, but 3.5 times for one nitride whose perfect crystal is unstable. It put in the right order all ten pairs that differ only in amount, and whose measured values differ by over 20%. None had interstitials or exchanged atoms, and none was of NiAl, TiN, Ru, Mo, Rh or Ir.", "doubts": ["Some of these results are doubtful; see the notes after them."], "results": {"r²SCAN": {"the residual resistivity, in µΩ·cm": 200, "the same from each cell alone, µΩ·cm": [265, 156, 181], "the same from η of 0.2 to 0.6 eV, µΩ·cm": 225, "the same for the perfect crystal, which should give zero, µΩ·cm": 1.8, "states at the Fermi level, per eV and atom": 0.22, "the perfect crystal's states there": 0.33}, "PBEsol": {"the residual resistivity, in µΩ·cm": 190, "the same from each cell alone, µΩ·cm": [243, 154, 175], "the same from η of 0.2 to 0.6 eV, µΩ·cm": 215, "the same for the perfect crystal, which should give zero, µΩ·cm": 2.3, "states at the Fermi level, per eV and atom": 0.24, "the perfect crystal's states there": 0.36}, "LDA": {"the residual resistivity, in µΩ·cm": 188, "the same from each cell alone, µΩ·cm": [238, 153, 173], "the same from η of 0.2 to 0.6 eV, µΩ·cm": 213, "the same for the perfect crystal, which should give zero, µΩ·cm": 2.3, "states at the Fermi level, per eV and atom": 0.25, "the perfect crystal's states there": 0.36}}, "the methods' range, as % of their mean": 6, "the resistivity over the number of defects for each 100 of all the sites, µΩ·cm": {"r²SCAN": 67, "PBEsol": 63, "LDA": 63}, "each element's rough share of the states at the Fermi level within the atoms' spheres, in r²SCAN, %": {"Si": 8, "Ir": 92}, "the relaxed cells, in PBEsol": {"density, g/cm³": 13.3, "the perfect crystal's density, g/cm³": 13.0, "swelling over the perfect crystal with as many sites, % by volume (unsure by 0.5 points or more)": -3.2, "the largest principal strain of any cell against the perfect crystal, at equal volumes, % (unsure by up to 2 points)": 6.7, "rms move of the atoms from their sites, Å": 0.12, "shortest and typical distance from an atom of the first element to the nearest of the second, Å": {"Si–Si": [2.54, 2.66], "Si–Ir": [2.31, 2.4], "Ir–Ir": [2.79, 2.86]}}, "the first cell": {"vectors, Å": [[-5.586, -2.996, 12.855], [-5.631, 12.028, -0.009], [-11.273, -6.013, -6.477]], "atoms, Å": [["Si", -10.21, -2.25, -2.91], ["Si", -12.25, -3.82, 9.27], ["Si", -7.37, -2.31, -0.36], ["Si", -15.06, -3.71, 6.7], ["Si", -10.21, 0.87, -2.94], ["Si", -12.27, -0.68, 9.29], ["Si", -7.38, 0.76, -0.38], ["Si", -15.1, -0.67, 6.7], ["Si", -12.31, 2.09, 2.85], ["Si", -12.98, 0.72, 6.05], ["Si", -15.13, 2.21, 0.32], ["Si", -10.41, 4.23, -3.05], ["Si", -12.24, 2.4, 9.37], ["Si", -7.38, 3.79, -0.37], ["Si", -15.12, 2.25, 6.68], ["Si", -15.87, 3.68, 3.54], ["Si", -12.31, 5.23, 2.83], ["Si", -13.01, 3.72, 6.03], ["Si", -15.16, 5.27, 0.3], ["Si", -12.25, 5.09, 9.34], ["Si", -7.44, 6.74, -0.36], ["Si", -15.16, 5.18, 6.72], ["Si", -10.31, -5.08, 3.45], ["Si", -12.33, 8.28, 2.9], ["Si", -13.05, 6.73, 6.08], ["Si", -9.5, -3.74, 0.3], ["Si", -10.23, -5.43, 9.98], ["Si", -12.28, 8.21, 9.27], ["Si", -7.38, 9.71, -0.39], ["Si", -9.48, -3.82, 6.84], ["Si", -10.49, -2.25, 3.43], ["Si", -6.68, -0.75, 2.89], ["Si", -7.41, -2.26, 6.11], ["Si", -9.48, -0.78, 0.31], ["Si", -10.2, -2.25, 10.0], ["Si", -6.62, -0.7, 9.27], ["Si", -1.76, 0.74, -0.4], ["Si", -9.45, -0.72, 6.82], ["Si", -10.28, 0.56, 3.46], ["Si", -6.66, 2.25, 2.88], ["Si", -7.38, 0.76, 6.1], ["Si", -9.5, 2.23, 0.3], ["Si", -10.19, 0.91, 9.99], ["Si", -6.64, 2.37, 9.33], ["Si", -7.33, 0.82, 12.48], ["Si", -9.48, 2.31, 6.76], ["Si", -10.24, 3.69, 3.54], ["Si", -6.66, 5.26, 2.86], ["Si", -7.37, 3.75, 6.12], ["Si", -9.52, 5.25, 0.35], ["Si", -17.85, -0.64, 2.88], ["Si", -18.61, -2.19, 6.0], ["Si", -9.5, 5.21, 6.75], ["Si", -10.21, 6.76, 3.55], ["Si", -6.66, 8.29, 2.86], ["Si", -7.41, 6.75, 6.05], ["Si", -9.5, 8.24, 0.31], ["Si", -10.23, 6.63, 9.97], ["Si", -17.85, 2.13, 2.82], ["Si", -18.64, 0.75, 6.02], ["Si", -9.49, 8.24, 6.79], ["Si", -4.57, -2.25, 3.57], ["Si", -17.96, 5.28, -3.61], ["Si", -18.68, 3.77, -0.38], ["Si", -3.85, -0.77, 0.32], ["Si", -4.56, -2.25, 9.99], ["Si", -17.89, 5.35, 2.78], ["Si", -18.58, 3.73, 5.95], ["Si", -3.85, -0.72, 6.82], ["Si", -4.56, 0.76, 3.56], ["Si", -12.29, -3.75, -3.62], ["Si", -13.03, -5.22, -0.36], ["Si", -3.83, 2.28, 0.32], ["Si", -15.78, -5.17, 3.5], ["Si", -12.98, -5.2, 6.03], ["Si", -15.06, -3.67, 0.35], ["Si", -4.54, 3.77, 3.54], ["Si", -12.28, -0.71, -3.61], ["Si", -12.96, -2.22, -0.38], ["Si", -3.85, 5.31, 0.31], ["Si", -15.73, -2.1, 3.48], ["Si", -12.95, -2.21, 6.04], ["Si", -15.08, -0.73, 0.32], ["Si", -15.84, 0.78, -2.92], ["Si", -12.28, 2.42, -3.62], ["Si", -12.99, 0.8, -0.35], ["Si", -15.15, 2.26, -6.18], ["Si", -15.8, 3.8, -2.96], ["Si", -13.02, 3.8, -0.36], ["Si", -20.7, 2.27, 6.69], ["Si", -10.17, -5.29, -2.97], ["Si", -12.15, 7.83, -3.48], ["Si", -13.04, 6.73, -0.34], ["Si", -15.06, -6.75, 6.7], ["Ir", -11.23, -5.4, 7.78], ["Ir", -11.25, -0.65, -1.4], ["Ir", -14.02, -5.24, 8.25], ["Ir", -8.44, -0.77, -1.92], ["Ir", -11.21, -2.24, 7.8], ["Ir", -11.27, 2.38, -1.41], ["Ir", -14.01, -2.19, 8.27], ["Ir", -8.46, 2.27, -1.9], ["Ir", -11.15, 0.7, 1.24], ["Ir", -16.92, 2.13, 5.01], ["Ir", -14.02, 0.76, 1.81], ["Ir", -14.09, 2.25, 4.5], ["Ir", -11.2, 0.86, 7.77], ["Ir", -11.31, 5.29, -1.18], ["Ir", -14.01, 0.83, 8.32], ["Ir", -8.52, 5.22, -1.88], ["Ir", -11.25, 3.66, 1.33], ["Ir", -16.89, 5.38, 5.0], ["Ir", -14.06, 3.74, 1.87], ["Ir", -14.11, 5.25, 4.51], ["Ir", -11.24, 3.74, 7.62], ["Ir", -11.33, 8.18, -1.28], ["Ir", -14.03, 3.71, 8.26], ["Ir", -8.51, 8.27, -1.89], ["Ir", -11.24, 6.84, 1.36], ["Ir", -11.21, -3.71, 5.19], ["Ir", -14.05, 6.78, 1.88], ["Ir", -8.45, -3.76, 4.56], ["Ir", -11.25, 6.66, 7.74], ["Ir", -5.64, -0.8, -1.33], ["Ir", -14.04, 6.62, 8.33], ["Ir", -8.43, -3.79, 10.94], ["Ir", -5.59, -2.23, 1.35], ["Ir", -11.18, -0.78, 5.19], ["Ir", -8.4, -2.26, 1.91], ["Ir", -8.43, -0.74, 4.56], ["Ir", -5.6, -2.27, 7.75], ["Ir", -5.63, 2.3, -1.33], ["Ir", -8.4, -2.26, 8.35], ["Ir", -8.41, -0.71, 10.94], ["Ir", -5.59, 0.74, 1.31], ["Ir", -11.24, 2.11, 5.05], ["Ir", -8.38, 0.73, 1.89], ["Ir", -8.44, 2.24, 4.54], ["Ir", -5.58, 0.86, 7.76], ["Ir", -5.69, 5.32, -1.27], ["Ir", -8.39, 0.85, 8.34], ["Ir", -8.44, 2.28, 10.97], ["Ir", -5.6, 3.73, 1.32], ["Ir", -11.27, 5.26, 5.06], ["Ir", -8.42, 3.73, 1.88], ["Ir", -8.45, 5.22, 4.52], ["Ir", -16.83, -2.17, 1.27], ["Ir", -11.29, 5.19, 11.55], ["Ir", -8.38, 3.79, 8.31], ["Ir", -8.46, 5.31, 10.95], ["Ir", -5.61, 6.78, 1.31], ["Ir", -11.26, 8.28, 5.13], ["Ir", -8.42, 6.75, 1.9], ["Ir", -8.45, 8.28, 4.52], ["Ir", -16.92, 0.72, 1.14], ["Ir", -11.25, 8.24, 11.5], ["Ir", -8.44, 6.71, 8.31], ["Ir", -19.73, 2.23, 4.43], ["Ir", -5.62, 9.82, 1.31], ["Ir", -5.62, -0.74, 5.14], ["Ir", -8.43, 9.76, 1.88], ["Ir", -2.84, -0.73, 4.54], ["Ir", -16.88, 3.71, 1.27], ["Ir", -16.87, -6.71, 5.04], ["Ir", -19.67, 3.74, 1.84], ["Ir", -14.06, -6.72, 4.45], ["Ir", -11.26, -5.27, -5.19], ["Ir", -5.61, 2.26, 5.12], ["Ir", -2.79, 0.76, 1.87], ["Ir", -14.08, -3.72, -1.95], ["Ir", -11.2, -5.21, 1.22], ["Ir", -16.87, -3.68, 5.05], ["Ir", -14.02, -5.25, 1.83], ["Ir", -14.05, -3.67, 4.49], ["Ir", -11.25, -2.24, -5.17], ["Ir", -5.62, 5.24, 5.08], ["Ir", -14.05, -2.22, -4.6], ["Ir", -14.07, -0.71, -1.94], ["Ir", -11.15, -2.25, 1.19], ["Ir", -16.92, -0.72, 5.06], ["Ir", -13.92, -2.18, 1.82], ["Ir", -14.06, -0.77, 4.53], ["Ir", -16.83, -2.21, 7.7], ["Ir", -16.91, 2.33, -1.4], ["Ir", -14.05, 0.79, -4.59], ["Ir", -14.08, 2.3, -1.94], ["Ir", -16.82, 0.83, 7.62], ["Ir", -16.97, 5.25, -1.4], ["Ir", -14.06, 3.72, -4.63], ["Ir", -14.13, 5.27, -1.9], ["Ir", -16.85, 3.69, 7.56], ["Ir", -11.27, -3.83, -1.41], ["Ir", -14.05, 6.8, -4.65], ["Ir", -8.46, -3.81, -1.95]]}, "notes_on_the_results": {"doubts": ["In r²SCAN the cells differ so much that the value is over 15% unsure.", "In our other runs, in r²SCAN and PBEsol, this crystal distorted throughout a point defect's cell, so part of the value may come from the host's own distortion.", "A cell changed its shape by 7%, which a film's surroundings might not allow."]}, "run_times": ["relaxations with the learned potential PET-MAD, and not DFT, 4 runs (194 to 200 atoms): 37 to 72 s each on 4 vCPUs (AMD EPYC, Intel Xeon).", "PBEsol relaxation, in VASP, 4 runs (194 to 200 atoms): 1,802 to 2,811 s each on 32 vCPUs (AMD EPYC).", "r²SCAN single point with optical matrix elements, in VASP, 6 runs (194 to 200 atoms): 1,287 to 3,279 s each on 32 vCPUs (AMD EPYC, Intel Xeon).", "PBEsol single point with optical matrix elements, in VASP, 6 runs (194 to 200 atoms): 1,130 to 1,795 s each on 32 vCPUs (AMD EPYC, Intel Xeon).", "LDA single point with optical matrix elements, in VASP, 6 runs (194 to 200 atoms): 1,239 to 2,219 s each on 32 vCPUs (AMD EPYC, Intel Xeon)."]}